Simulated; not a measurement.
{"formula": "Sr8P5Br", "space_group": "I-4", "property": "spin–orbit splittings at the band edges", "method": {"name": "r²SCAN with spin–orbit coupling", "program": "dft", "known_error": "In our tests on 11 semiconductors with no atom heavier than tellurium, r²SCAN's split-off energies were typically 5% under the measured ones (in Carrier and Wei, arXiv:cond-mat/0403409), while its gaps are usually too narrow, and its spin splittings have had only one test against measurement (Sakano et al., arXiv:1205.3005)."}, "notes": ["The bands, and so the gap, were made self-consistent with spin–orbit coupling, with no atom moved.", "The remaining notes are on the crystal's structure and ground state.", "The gap in r²SCAN+rVV10 is typically 20 to 30% too narrow, by our tests."], "values": {"r²SCAN_gap_without_the_coupling_eV": 1.93, "r²SCAN_gap_with_the_coupling_eV": 1.91, "valence_top_at": "Γ", "conduction_bottom_at": "Γ", "valence_split_off_energy_eV": 0.064, "valence_spin_splitting_meV": 0, "valence_spin_splitting_coefficient_α_eV_Å": "under 0.05", "conduction_spin_splitting_meV": 0, "conduction_spin_splitting_coefficient_α_eV_Å": "under 0.05"}, "structure": {"cell": {"a": 9.292, "c": 9.235}, "sites": [["Sr", "8g", 0.0681, 0.3091, 0.9311], ["Sr", "8g", 0.0741, 0.1686, 0.3088], ["P", "2a", 0, 0, 0], ["P", "8g", 0.1335, 0.2473, 0.6207], ["Br", "2c", 0, 0.5, 0.25]], "relaxed_in": "r²SCAN+rVV10", "starting_structure": "a calculated one from the Alexandria database"}, "ground_state": {"method": "r²SCAN+rVV10", "program": "dft", "energy_above_hull_meV_per_atom": 0, "magnetic_order": "none"}, "notes_on_the_results": {"notes": ["Without the coupling, the valence edge at Γ has three levels within 59 meV. With it, the second pair of levels there lies 27 meV lower than the first, and the third 98 meV lower. That fits one threefold level which the crystal field has split, with a split-off energy of 64 meV, though the levels' orbitals weren't examined.", "Without the coupling, the conduction edge isn't a threefold level that lies clear of the other bands, so it gets no split-off energy.", "Spins at the valence edge: the band's two branches lie within 1 meV of each other. Near Γ they have no splitting that is linear in k, or one with a coefficient under 0.05 eV Å. The fit gives about 0.007, which is too small to be resolved here.", "Spins at the conduction edge: the band's two branches lie within 1 meV of each other. Near Γ they have no splitting that is linear in k, or one with a coefficient under 0.05 eV Å. The fit gives about 0.007, which is too small to be resolved here."]}, "run_times": {"this_property": ["r²SCAN single point, 2 runs (14 atoms): 8 s (3×3×3 k-mesh) and 17 s (96 k-points) on 4 vCPUs (Intel Xeon).", "r²SCAN single point with band energies (14 atoms, 3×3×3 k-mesh, bands at 46 k-points): 14 s on 16 vCPUs (Intel Xeon).", "r²SCAN single point with band energies (14 atoms, 3×3×3 k-mesh, bands at 3 k-points): 6 s on 4 vCPUs (AMD EPYC).", "r²SCAN+SOC single point with band energies (14 atoms, 3×3×3 k-mesh, with a search for the band edges over many further k-points): 49 s on 16 vCPUs (Intel Xeon).", "Together these used 19 vCPU-minutes."]}}